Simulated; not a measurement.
{"reaction": "[TaF(OH)₄(H₂O)] + HF ⇌ [TaF₂(OH)₃(H₂O)] + H₂O", "what": "Exchange of hydroxide, oxide or water for HF, to give Ta(V) with 2 × fluoride, at a net charge of 0", "ligand": {"name": "fluoride", "as_a_neutral_molecule": "HF", "SMILES_without_its_movable_protons,_and_with_its_donors_numbered": "[F-:1]"}, "about": "An equilibrium in water at 25 °C and infinite dilution, of the sort that decides what wet etches, cleans and polishes dissolve and keep in solution. A complex here has one central atom, and is given in its lowest form found, with whatever number of bound waters that has. Ions and ligands are crossed to fill series, so many of these species would really precipitate, polymerise or react further, or form too slowly to be seen, and none of that is considered.", "series": ["Exchange of hydroxide, oxide or water for HF, to give M(V) with 2 × fluoride, at a net charge of 0", "Exchange of hydroxide, oxide or water for L, with a charge of 0, to give Ta(V) with 2 × L, at a net charge of 0", "Exchange of hydroxide, oxide or water for HF, to give Ta(V) with n × fluoride, at a net charge of 0", "Exchange of hydroxide, oxide or water for HF, to give Ta(V) with 2 × fluoride, at a net charge of q"], "method": {"solvent": "There are two models of the water, both inside a continuum. The fuller one gives each solute 12 explicit outer waters, beyond any that are bound to its centre. The other has no outer waters. The continuum has no hydrogen bonds, and hydrates small or highly charged ions too weakly, so without outer waters a reaction that neutralises charge is often too favourable by many powers of ten.", "structures": "The learned potential OrbMol-v2, with a cheap continuum and corrections from DFT, searched the number of bound waters, the donors, the protons' places, the shape and the conformation. The lowest forms were then relaxed in B3LYP-D4 by PySCF, in C-PCM water with SMD's radii, with def2-SVP on H to F, def2-TZVP on heavier atoms (less the main groups' f functions), and diffuse functions on N, chalcogens and halogens. They were ranked by their free energy in ωB97M-V, the main method, less 8 kJ/mol for each bound water, which is our estimate of its gain from outer waters. The lowest was given outer waters, as were any close second and any likely form with one or two more bound waters, which may last only among outer ones. The lowest of those was then taken, by that method and the potential's vibrations, or by DFT's own where those were in doubt. It's used in every method. The model with no outer waters uses the form from which that cluster was begun, which needn't be its own lowest. Except under its clusters, a species is described below as it is with no outer waters.", "outer_waters": "The learned potential searched about 250 arrangements of the outer waters on that form, and B3LYP-D4 relaxed the whole of the likeliest cluster in which the solute keeps its protons and ligands. Its vibrations are from one-sided differences of DFT's forces, less the potential's estimate of their anharmonic error. A solute X has the chemical potential of X(H₂O)₁₂, less that of (H₂O)₁₂ at a twelfth of the liquid's concentration. One minimum so stands for the liquid's many arrangements. Bound waters may come off as it relaxes, which leaves more than 12 outer ones, and those further ones are subtracted at water's own chemical potential. The solute's conformation isn't searched again among the waters, so it may keep an inner hydrogen bond that they would really open. A free ligand, or an ion with only water's ligands, usually has the mean of two or three independent searches. Any CCSD(T) value with outer waters is ωB97M-V's, plus what CCSD(T) changes in the reaction without them, in which each proton is for this counted as H₃O⁺ less H₂O. There is none if a species has another form among the waters.", "free_energies": "All methods share the terms for nuclear motion: a rigid rotor with B3LYP-D4's unscaled harmonic vibrations, from differences of its forces, with Grimme's free-rotor entropy for modes under about 100 cm⁻¹. Small imaginary wavenumbers, which waters' nearly free turns often give, count as real. The terms include the spin's multiplicity and the symmetry number, which for a complex and its clusters is that of its donors on the nearest ideal polyhedron, halved if it's chiral and its ligand isn't. A linear complex has the whole molecule's, if that is larger. Other forms, conformers and orbital degeneracy aren't counted. Solutes are at 1 mol/L, and water is the pure liquid.", "stand_ins": "So it searched again, with a closed-shell element standing in for the centre, for the outer waters of [TaF(OH)₄(H₂O)], and for the outer waters of [TaF₂(OH)₃(H₂O)]. DFT relaxed both results with the real element, and the second was taken if it was clearly lower or a new form.", "energies": "Final energies are single points by PySCF, in the def2-TZVPD basis with density fitting, in SMD's continuum of water at 25 °C, with SMD18's radii for Br and I and at least 2 Å for each metal. Elements past Kr have def2's scalar-relativistic core potentials, and there is no other relativity, no spin–orbit coupling and no counterpoise correction. The second continuum is C-PCM, with 1.2 times the van der Waals radii (1.32 Å for H, and at least 2.4 Å for metals) and no surface tensions. The values in a vacuum are on the same structures. There most ions with two or more negative charges don't bind their last electrons, which only the basis holds in. CCSD(T) is a composite estimate of its basis limit in a vacuum, with ωB97M-V's solvation energy added: Hartree–Fock in quadruple zeta, MP2's correlation extrapolated from triple and quadruple zeta (both by PySCF), and Psi4's DLPNO-CCSD(T) less its local MP2 in triple zeta, with its normal cut-offs, but for a tight one on pairs and looser ones on triples. The bases are jun-cc-pV(n+d)Z for H, B to F and Al to Cl, cc-pwCVnZ for the d block, and aug-cc-pwCVnZ less its highest diffuse shell for the heavier p block, with core potentials from Cu on. The d block's outer cores and the heavier p block's d shells are correlated, and other cores are frozen. On 14 small reactions of ours, the local approximation was 0.014 eV (0.6% of their mean size) from canonical CCSD(T) on average, and at most 0.04 eV (3%), and bound every complex a little too weakly. The local approximation can err more for a metal's oxo ions than for other species. On seven such reactions it was within 0.04 eV of canonical CCSD(T) for four, and off by 1.0, 2.2 and 2.3 powers of ten for the rest, the last being for HMnO₄'s pKa with no outer waters, which it puts at −2.0 against the canonical −4.3 (about 50% off).", "water": "With outer waters, a water molecule's chemical potential is the step from (H₂O)₁₂ to (H₂O)₁₃, by the means of about 16 searches of each. Without them, it's that of one molecule in the continuum, at 55.34 mol/L.", "properties": "Charges, spins and Wiberg's bond orders are of ωB97M-V's orbitals in SMD, in intrinsic atomic orbitals that are built on the free atoms' Hartree–Fock orbitals. The frontier levels are that calculation's too, where the lowest empty one is often a diffuse state, and the dipole is about the centre of mass.", "tests": "Of 464 species that were searched again with twice the starts, 13 came out over 14 kJ/mol lower with outer waters, which is 2.5 powers of ten in a constant, and 13 as much higher. The largest fall was 25 kJ/mol. Of 925 searches of outer waters on ions that had several, 1 ended over 25 kJ/mol above their middle one, or the lower of two. Such a stray is left out, but wouldn't be noticed in a complex with a ligand, which nearly always has only one. In 189 reactions with no outer waters, ωB97M-V/def2-QZVPPD was 2.9 kJ/mol from the main method on average (4.2% of their free energies' mean size). In 189 reactions with no outer waters, ωB97M-V by Psi4 was 0.9 kJ/mol from the main method on average (1.3% of their free energies' mean size).", "runs": "The runs below include those on rival forms, whose warnings needn't apply to the forms that are used."}, "results": [{"model": "with 12 outer waters", "equation": "[TaF(OH)₄(H₂O)] + HF ⇌ [TaF₂(OH)₃(H₂O)] + H₂O", "known_error": "We found too few measured constants of this sort to check it. As a rough guide, this is the check of our binding constants. Against 553 binding constants that were measured, or follow from measured constants, ωB97M-V's values with 12 outer waters were 2.5 powers of ten off on average (50% of their mean size), with a mean error of +1.8.", "scatter": "Independent searches of one solute's outer waters scatter by about 6 kJ/mol, which here is a standard deviation of about 1.5 in the value.", "log₁₀ K of exchange": {"ωB97M-V": 5.5, "PBE0-D3(BJ)": 4.2, "r²SCAN-D4": 3.7, "CCSD(T)": 5.2}, "agreement": "The 4 methods agree in sign, and span 1.8, or 33% of ωB97M-V's value. They share the structures and the model of the water, whose errors aren't in that spread."}, {"model": "with no outer waters", "equation": "[TaF(OH)₄(H₂O)] + HF ⇌ [TaF₂(OH)₃(H₂O)] + H₂O", "known_error": "We found too few measured constants of this sort to check it. As a rough guide, this is the check of our binding constants. Against 553 binding constants that were measured, or follow from measured constants, ωB97M-V's values with no outer waters were 9.3 powers of ten off on average (185% of their mean size), with a mean error of +9.3.", "log₁₀ K of exchange": {"ωB97M-V": 8.9, "PBE0-D3(BJ)": 8.5, "r²SCAN-D4": 9.0, "LC-ωPBE-D3(BJ)": 9.3, "CCSD(T)": 8.6}, "agreement": "The 5 methods agree in sign, and span 0.8, or 9% of ωB97M-V's value. They share the structures and the model of the water, whose errors aren't in that spread.", "in_another_continuum": {"ωB97M-V in C-PCM": 9.4}}], "free_energy's_parts_kJ_per_mol": {"ωB97M-V energy in a vacuum": -74.1, "ωB97M-V SMD solvation": 17.6, "B3LYP-D4 nuclear motion, with spin and symmetry": 5.8, "total with no outer waters": -50.7, "ωB97M-V change to the model with outer waters": 19.4, "total with 12 outer waters": -31.3}, "species": [{"species": "[TaF(OH)₄(H₂O)]", "spin": "singlet", "coordination_number": 6, "shape": "octahedral", "opposite_each_other": ["F and OH", "H₂O and OH", "OH and OH"], "bonds_to_the_centre": [{"donor": "F", "B3LYP-D4_lengths_Å": [1.973], "ωB97M-V_bond_orders": [0.61]}, {"donor": "OH", "B3LYP-D4_lengths_Å": [1.927, 1.937, 1.948, 1.957], "ωB97M-V_bond_orders": [0.92, 0.89, 0.86, 0.85]}, {"donor": "H₂O", "B3LYP-D4_lengths_Å": [2.288], "ωB97M-V_bond_orders": [0.29]}], "ωB97M-V_charges_e": {"Ta": 2.03, "F": -0.58, "OH, on average": -0.41, "H₂O": 0.19}, "most_positive_proton": {"on": "O", "ωB97M-V_charge_e": 0.442, "B3LYP-D4_bond_length_Å": 0.972}, "ωB97M-V_levels_eV": {"highest filled": -11.158, "lowest empty": 0.691}, "ωB97M-V_dipole_D": 10.63, "ωB97M-V_SMD_solvation_energy_kJ_per_mol": -158.7, "CCSD_T1_diagnostic": 0.0178, "B3LYP-D4_zero_point_energy_kJ_per_mol": 204.1, "symmetry_number": 1, "searched": {"relaxations by the learned potential": 264, "constitutions ranked by DFT": 15, "forms that DFT began to relax": 9}, "other_forms": [{"form": "[TaOF(OH)₂(H₂O)₂]", "spin": "singlet", "shape": "octahedral", "donors": {"F": 1, "H₂O": 2, "OH": 2, "O": 1}, "free_energy_above_it_with_no_outer_waters_kJ_per_mol": {"ωB97M-V": 6.8, "PBE0-D3(BJ)": 5.8, "r²SCAN-D4": 7.5, "LC-ωPBE-D3(BJ)": 9.6}}, {"form": "[TaF(OH)₄]", "spin": "singlet", "shape": "trigonal bipyramidal", "donors": {"F": 1, "OH": 4}, "free_energy_above_it_with_no_outer_waters_kJ_per_mol": {"ωB97M-V": 16.2, "PBE0-D3(BJ)": 11.2, "r²SCAN-D4": 18.4, "LC-ωPBE-D3(BJ)": 13.5}}], "forms_compared_with_outer_waters": {"about": "Each is from its own search, and as DFT left it. Their free energies are by ωB97M-V and the learned potential's vibrations, and are unsure by about 10 kJ/mol. ", "forms": [{"form": "[TaF(OH)₄(H₂O)]", "spin": "singlet", "shape": "octahedral", "donors": {"F": 1, "OH": 4, "H₂O": 1}, "free_energy_kJ_per_mol": 0}, {"form": "[TaOF(OH)₂(H₂O)₂]", "spin": "singlet", "shape": "octahedral", "donors": {"F": 1, "H₂O": 2, "OH": 2, "O": 1}, "free_energy_kJ_per_mol": 1}]}, "its_clusters_with_outer_waters": [{"hydrogen_bonds_given_to_the_outer_waters": 6, "hydrogen_bonds_taken_from_them": 5, "ωB97M-V_charge_on_them_e": 0.11, "B3LYP-D4_bonds_to_the_centre_Å": {"F": [1.956], "OH": [1.888, 1.959, 1.982, 1.99], "H₂O": [2.275]}, "ωB97M-V_chemical_potential_less_that_with_no_outer_waters_kJ_per_mol": -12.6}]}, {"species": "HF", "spin": "singlet", "most_positive_proton": {"on": "F", "ωB97M-V_charge_e": 0.511, "B3LYP-D4_bond_length_Å": 0.936}, "ωB97M-V_most_negative_donor's_charge_e": -0.51, "ωB97M-V_levels_eV": {"highest filled": -14.327, "lowest empty": 2.126}, "ωB97M-V_dipole_D": 2.17, "ωB97M-V_SMD_solvation_energy_kJ_per_mol": -17.9, "CCSD_T1_diagnostic": 0.01, "B3LYP-D4_zero_point_energy_kJ_per_mol": 23.4, "symmetry_number": 1, "searched": {"relaxations by the learned potential": 88, "constitutions ranked by DFT": 1, "forms that DFT began to relax": 1}, "its_clusters_with_outer_waters": [{"hydrogen_bonds_given_to_the_outer_waters": 1, "hydrogen_bonds_taken_from_them": 2, "ωB97M-V_charge_on_them_e": 0.17, "ωB97M-V_chemical_potential_less_that_with_no_outer_waters_kJ_per_mol": -12.1}, {"hydrogen_bonds_given_to_the_outer_waters": 1, "hydrogen_bonds_taken_from_them": 1, "ωB97M-V_charge_on_them_e": 0.16, "ωB97M-V_chemical_potential_less_that_with_no_outer_waters_kJ_per_mol": -9.1}, {"hydrogen_bonds_given_to_the_outer_waters": 1, "hydrogen_bonds_taken_from_them": 2, "ωB97M-V_charge_on_them_e": 0.17, "ωB97M-V_chemical_potential_less_that_with_no_outer_waters_kJ_per_mol": -8.6}]}, {"species": "[TaF₂(OH)₃(H₂O)]", "spin": "singlet", "coordination_number": 6, "shape": "distorted octahedral", "opposite_each_other": ["F and OH", "F and OH", "H₂O and OH"], "bonds_to_the_centre": [{"donor": "F", "B3LYP-D4_lengths_Å": [1.953, 1.964], "ωB97M-V_bond_orders": [0.64, 0.62]}, {"donor": "OH", "B3LYP-D4_lengths_Å": [1.879, 1.918, 1.946], "ωB97M-V_bond_orders": [1.04, 0.94, 0.86]}, {"donor": "H₂O", "B3LYP-D4_lengths_Å": [2.281], "ωB97M-V_bond_orders": [0.29]}], "ωB97M-V_charges_e": {"Ta": 2.07, "F, on average": -0.57, "OH, on average": -0.37, "H₂O": 0.19}, "most_positive_proton": {"on": "O", "ωB97M-V_charge_e": 0.444, "B3LYP-D4_bond_length_Å": 0.972}, "ωB97M-V_levels_eV": {"highest filled": -11.391, "lowest empty": 0.693}, "ωB97M-V_dipole_D": 11.31, "ωB97M-V_SMD_solvation_energy_kJ_per_mol": -128.2, "CCSD_T1_diagnostic": 0.0176, "B3LYP-D4_zero_point_energy_kJ_per_mol": 172.2, "symmetry_number": 1, "searched": {"relaxations by the learned potential": 264, "constitutions ranked by DFT": 19, "forms that DFT began to relax": 7}, "B3LYP-D4_harmonic_wavenumbers_cm⁻¹": "80 96 129 133 166 174 197 209 216 236 251 280 294 319 338 362 505 514 519 551 605 628 654 722 1569 3739 3798 3811 3816 3883", "B3LYP-D4_atoms_Å": "Ta 0.000 0.000 0.000; F -1.195 -0.740 1.357; F 1.363 -0.036 1.413; O 0.249 -1.766 -0.708; O -0.327 1.957 1.126; O 1.179 0.886 -1.165; O -1.607 0.586 -0.927; H 0.857 -1.966 -1.437; H -0.829 2.661 0.682; H 0.436 2.383 1.552; H 1.793 1.459 -1.637; H -1.600 1.294 -1.589", "its_clusters_with_outer_waters": [{"hydrogen_bonds_given_to_the_outer_waters": 5, "hydrogen_bonds_taken_from_them": 3, "ωB97M-V_charge_on_them_e": 0.25, "B3LYP-D4_bonds_to_the_centre_Å": {"F": [1.96, 1.968], "OH": [1.921, 1.937, 1.946], "H₂O": [2.192]}, "ωB97M-V_chemical_potential_less_that_with_no_outer_waters_kJ_per_mol": -12.1}], "the_first_cluster's_B3LYP-D4_atoms_Å": "Ta 0.000 0.000 0.000; F -1.480 -0.092 1.282; F 1.153 -0.775 1.394; O -0.423 -1.706 -0.776; O 0.650 1.795 1.078; O 1.510 0.294 -1.177; O -1.139 1.197 -1.027; H 0.262 -2.198 -1.279; H 0.445 2.687 0.662; H 1.612 1.820 1.359; H 1.868 1.133 -1.589; H -0.778 1.849 -1.678; O 2.994 4.092 -0.051; H 2.042 4.294 0.061; H 3.168 3.386 0.612; O 5.045 1.175 -2.417; H 5.145 0.516 -3.121; H 4.815 0.655 -1.609; O -0.016 3.104 -2.610; H 0.936 2.895 -2.739; H -0.348 3.445 -3.454; O 2.022 -2.337 -2.031; H 2.127 -2.534 -2.974; H 2.004 -1.357 -1.963; O -2.273 4.798 0.955; H -2.710 5.546 0.521; H -2.735 3.991 0.612; O 2.618 2.476 -2.238; H 2.805 3.084 -1.478; H 3.489 2.069 -2.464; O -3.332 2.450 0.044; H -3.977 2.538 -0.674; H -2.564 1.972 -0.357; O 4.090 -0.048 -0.133; H 4.246 -1.018 -0.050; H 3.162 0.001 -0.455; O 4.055 1.852 4.272; H 4.554 2.647 4.520; H 3.299 1.841 4.882; O 0.177 4.150 -0.034; H 0.015 3.929 -0.978; H -0.688 4.479 0.320; O 3.246 1.908 1.644; H 3.546 1.879 2.584; H 3.677 1.158 1.174; O 4.081 -2.823 -0.214; H 4.842 -3.245 -0.640; H 3.390 -2.769 -0.915"}], "run_times": ["a search by a learned potential (OrbMol-v2, with a cheap continuum), with single points by B3LYP-D4 in C-PCM water in PySCF, 4 runs (2 to 16 atoms): 18 to 153 s each on 8 vCPUs (AMD EPYC).", "relaxation of the likeliest forms by B3LYP-D4 in C-PCM water, in PySCF, 3 runs (13 to 16 atoms): 112 to 387 s each on 8 vCPUs (AMD EPYC, Intel Xeon).", "a search by a learned potential (OrbMol-v2, with a cheap continuum), with single points and forces by B3LYP-D4 in C-PCM water in PySCF, 2 runs (15 to 19 atoms): 169 to 272 s each on 8 vCPUs (AMD EPYC).", "relaxation of the likeliest forms by B3LYP-D4 in C-PCM water, in PySCF, 3 runs (2 to 9 atoms): 16 to 67 s each on 4 vCPUs (AMD EPYC).", "vibrations by B3LYP-D4 in C-PCM water, in PySCF, 4 runs (2 to 12 atoms): 5 to 330 s each on 4 vCPUs (AMD EPYC).", "def2-TZVPD single points in PySCF, in four functionals in SMD water, and in ωB97M-V also in C-PCM and a vacuum, 12 runs (2 to 16 atoms): 9 to 331 s each on 4 vCPUs (AMD EPYC, Intel Xeon).", "vibrations by B3LYP-D4 in C-PCM water, in PySCF, 2 runs (13 atoms): 131 to 181 s each on 16 vCPUs (AMD EPYC, Intel Xeon).", "a search for forms with more bound waters by a learned potential (OrbMol-v2, with a cheap continuum), with single points by B3LYP-D4 in C-PCM water in PySCF, 2 runs (15 to 16 atoms): 29 to 37 s each on 8 vCPUs (AMD EPYC, Intel Xeon).", "a search of outer waters by a learned potential (OrbMol-v2, with a cheap continuum), 6 runs (38 to 49 atoms): 374 to 981 s each on 32 vCPUs (AMD EPYC, Intel Xeon).", "relaxation with outer waters by B3LYP-D4 in C-PCM water, in PySCF, 9 runs (38 to 49 atoms): 313 to 1,155 s each on 16 vCPUs (AMD EPYC, Intel Xeon).", "a search of outer waters by a learned potential (OrbMol-v2, with a cheap continuum), with a closed-shell stand-in for the centre, 3 runs (48 to 49 atoms): 1,149 to 1,358 s each on 32 vCPUs (AMD EPYC).", "def2-TZVPD single points in PySCF, in three functionals in SMD water, 3 runs (48 to 49 atoms): 869 to 1,235 s each on 16 vCPUs (AMD EPYC).", "vibrations with outer waters by B3LYP-D4 in C-PCM water, in PySCF, 7 runs (38 to 49 atoms): 856 to 1,660 s each on 32 vCPUs (AMD EPYC, Intel Xeon).", "def2-TZVPD single points in PySCF, in three functionals in SMD water, 3 runs (38 atoms): 551 to 857 s each on 8 vCPUs (AMD EPYC, Intel Xeon)."]}